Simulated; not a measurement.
{"series": "CCF* → CF* + C*, on the clean faces of conductors", "what_changes": "the face", "about": "These values are gathered from the members' own records, and the series may have further members that aren't given here. A pair of members is compared in the methods that have both. The methods disagree on it if two put it in opposite orders, each by more than any stated margin, and it's otherwise too close to tell if one is within that margin. Signs are counted likewise. A percentage is null where the mean size is within the margin. Agreement between methods doesn't show that they're right.", "quantities": [{"quantity": "the reaction's energy, in eV", "methods_and_checks": ["Plane-wave PAW DFT. rev-vdW-DF2 made the structures and vibrations, from starts that learned potentials proposed, and r²SCAN+rVV10, optB88-vdW and RPBE are single points on those structures. optB88-vdW is close kin to rev-vdW-DF2, so their agreement shows little, and RPBE has no dispersion, so it binds large fragments too weakly. A star marks what is adsorbed. Each fragment is alone in its cell on a clean face, where a film that grows is crowded and rough. Energies are electronic, with no zero-point energy unless they say so. Against 9 binding energies of H, O and small molecules on Ru, Rh and Ir, derived from measurements, the mean absolute error was 0.33 eV (29% of the mean size) in rev-vdW-DF2, 0.49 (43%) in r²SCAN+rVV10, 0.33 (29%) in optB88-vdW and 0.29 (25%) in RPBE. In rev-vdW-DF2, all of them were too strong. RPBE's error is mostly that of NH₃ and two alkanes, which it binds too weakly or not at all. In rev-vdW-DF2, 7 differences between them of over 0.2 eV (0.61 on average) were 25% off, and 100% had the right sign. So rev-vdW-DF2 missed our pass mark (0.2 eV and 25%, with differences under 50% off and 85% right in sign). Trends between faces are barely tested. No measured case had a halogen, a precursor or a large ligand, or was on Mo or a compound."], "members": [{"member": "Ir(100)", "rev-vdW-DF2": -0.8, "r²SCAN+rVV10": -0.94, "optB88-vdW": -0.71, "RPBE": -0.77}, {"member": "Ir(111)", "rev-vdW-DF2": -1.06, "r²SCAN+rVV10": -1.18, "optB88-vdW": -1.0, "RPBE": -0.94}], "agreement": {"margin": 0.05, "all methods but RPBE": {"on_each_member's_sign": {"agree": 2, "disagree": 0}, "on_each_pair's_order": {"agree": 1, "disagree": 0}}, "all methods": {"on_each_member's_sign": {"agree": 2, "disagree": 0}, "on_each_pair's_order": {"agree": 1, "disagree": 0}}, "r²SCAN+rVV10 against rev-vdW-DF2": {"on_each_member's_sign": {"agree": 2, "disagree": 0}, "on_each_pair's_order": {"agree": 1, "disagree": 0}, "mean_difference": -0.13, "mean_absolute_difference_as_percent_of_the_mean_size": 14.0, "mean_absolute_difference_in_changes_between_members_as_percent_of_their_mean_size": 7.7}, "optB88-vdW against rev-vdW-DF2": {"on_each_member's_sign": {"agree": 2, "disagree": 0}, "on_each_pair's_order": {"agree": 1, "disagree": 0}, "mean_difference": 0.075, "mean_absolute_difference_as_percent_of_the_mean_size": 8.1, "mean_absolute_difference_in_changes_between_members_as_percent_of_their_mean_size": 11.5}, "RPBE against rev-vdW-DF2": {"on_each_member's_sign": {"agree": 2, "disagree": 0}, "on_each_pair's_order": {"agree": 1, "disagree": 0}, "mean_difference": 0.075, "mean_absolute_difference_as_percent_of_the_mean_size": 8.1, "mean_absolute_difference_in_changes_between_members_as_percent_of_their_mean_size": 34.6}}}, {"quantity": "the barrier, as the rise from the reactants to the highest of them, the top and the products, in eV", "methods_and_checks": ["Plane-wave PAW DFT. rev-vdW-DF2 made the structures and vibrations, from starts that learned potentials proposed, and r²SCAN+rVV10, optB88-vdW and RPBE are single points on those structures. optB88-vdW is close kin to rev-vdW-DF2, so their agreement shows little, and RPBE has no dispersion, so it binds large fragments too weakly. A star marks what is adsorbed. Each fragment is alone in its cell on a clean face, where a film that grows is crowded and rough. Energies are electronic, with no zero-point energy unless they say so. Against 15 barriers of small molecules on Ru, Rh, Ir and NiAl, derived from measurements (three are those of functionals that match molecular beams, one of them RPBE), the mean absolute error was 0.41 eV (46% of the mean size) in rev-vdW-DF2, 0.50 (55%) in r²SCAN+rVV10, 0.35 (39%) in optB88-vdW and 0.16 (18%) in RPBE. On average rev-vdW-DF2 put the 7 from the gas 0.56 eV (77%) too low, the 5 splittings on the surface 0.29 eV (31%) too low and the 3 recombinations 0.28 eV (22%) too high. In rev-vdW-DF2, 29 differences between them of over 0.2 eV (0.87 on average) were 58% off, and 86% had the right sign. So rev-vdW-DF2 missed our pass mark (0.2 eV and 25%, with differences under 50% off and 85% right in sign). RPBE met it. Trends between faces are barely tested. No measured case had a halogen, a precursor or a large ligand, or was on Mo or a silicide."], "members": [{"member": "Ir(100)", "rev-vdW-DF2": 0.99, "r²SCAN+rVV10": 0.96, "optB88-vdW": 1.05, "RPBE": 0.99}, {"member": "Ir(111)", "note": "On a rigid slab the saddle has no imaginary mode, so its lowest one is left out of the rates.", "rev-vdW-DF2": 0.51, "r²SCAN+rVV10": 0.48, "optB88-vdW": 0.59, "RPBE": 0.6}], "agreement": {"margin": 0.05, "all methods but RPBE": {"on_each_member's_sign": {"agree": 2, "disagree": 0}, "on_each_pair's_order": {"agree": 1, "disagree": 0}}, "all methods": {"on_each_member's_sign": {"agree": 2, "disagree": 0}, "on_each_pair's_order": {"agree": 1, "disagree": 0}}, "r²SCAN+rVV10 against rev-vdW-DF2": {"on_each_member's_sign": {"agree": 2, "disagree": 0}, "on_each_pair's_order": {"agree": 1, "disagree": 0}, "mean_difference": -0.03, "mean_absolute_difference_as_percent_of_the_mean_size": 4.0, "mean_absolute_difference_in_changes_between_members_as_percent_of_their_mean_size": 0.0}, "optB88-vdW against rev-vdW-DF2": {"on_each_member's_sign": {"agree": 2, "disagree": 0}, "on_each_pair's_order": {"agree": 1, "disagree": 0}, "mean_difference": 0.07, "mean_absolute_difference_as_percent_of_the_mean_size": 9.3, "mean_absolute_difference_in_changes_between_members_as_percent_of_their_mean_size": 4.2}, "RPBE against rev-vdW-DF2": {"on_each_member's_sign": {"agree": 2, "disagree": 0}, "on_each_pair's_order": {"agree": 1, "disagree": 0}, "mean_difference": 0.045, "mean_absolute_difference_as_percent_of_the_mean_size": 6.0, "mean_absolute_difference_in_changes_between_members_as_percent_of_their_mean_size": 18.7}}}]}